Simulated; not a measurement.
{"formula": "ZnTiN2", "space_group": "P3m1", "property": "band gap under pressure", "method": {"name": "r²SCAN, from cells of slightly less and more volume with the shape and atoms relaxed, at 0 K", "program": "dft", "known_error": "In our tests of r²SCAN on nine mostly stiff crystals without moments, the gap's dE/d ln V was on average 1.0 eV from the measured one and its dE/dP 7 meV per GPa, though a soft crystal's error per GPa can be many times that."}, "notes": ["The remaining notes are on the crystal's structure and ground state.", "The gap in r²SCAN is typically 20 to 30% too narrow, by our tests."], "caution": "Some of these results are doubtful; see the notes after them.", "structure": {"cell": {"a": 3.065, "c": 5.201}, "sites": [["Zn", "1a", 0, 0, 0], ["Ti", "1b", "1/3", "2/3", 0.4513], ["N", "1a", 0, 0, 0.6289], ["N", "1c", "2/3", "1/3", 0.205]], "relaxed_in": "r²SCAN", "starting_structure": "a calculated one from the Alexandria database"}, "values": {"gap_slope_with_pressure_meV_per_GPa": -1.5, "gap_slope_with_log_volume_eV": 0.32, "least_direct_gap_slope_with_log_volume_eV": -1.22, "hydrostatic_bulk_modulus_GPa": 215}, "ground_state": {"method": "r²SCAN", "program": "dft", "energy_above_hull_meV_per_atom": 44, "band_gap_eV": 1.35, "magnetic_order": "none"}, "notes_on_the_results": {"notes": ["With 2% less and more volume (steps of 0.02 in ln V), and the shape and atoms relaxed, the pressure changes by +4.50 and −4.12 GPa, which is a bulk modulus of 215 GPa. Each 1% of volume changes a by 0.34% and c by 0.32%.", "The r²SCAN gap changes by −7 meV when squeezed and by +6 meV when stretched, so dE/d ln V is 0.32 eV and dE/dP is −1.5 meV per GPa.", "The least direct gap changes by +25 meV when squeezed and by −24 meV when stretched, so its dE/d ln V is −1.22 eV and its dE/dP is 5.7 meV per GPa.", "Its elastic constants didn't settle whether the structure is mechanically stable, and these results are for it with its symmetry kept.", "A slope of under 1 eV in the volume is within the method's error, so even its sign is unsure.", "The remaining notes are on the crystal's structure and ground state.", "The crystal lies 44 meV per atom above another structure of this formula, one from the Materials Project in space group Pna2_1."]}, "run_times": {"this_property": ["r²SCAN relaxation in a fixed cell, 5 runs (4 atoms, 1,029 k-points): from 7 s (1 step) to 13 s (3 steps) on 4 vCPUs (AMD EPYC), summing to 53 s.", "r²SCAN single point with band energies, 3 runs (4 atoms, 243 k-points, bands at 69 k-points): 5 to 6 s each on 4 vCPUs (AMD EPYC), summing to 17 s.", "Together these used 4.7 vCPU-minutes."]}}